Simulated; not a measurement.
{"formula": "NaZnGaBr4", "space_group": "P2_1/m", "property": "spin–orbit splittings at the band edges", "method": {"name": "r²SCAN with spin–orbit coupling", "program": "dft", "known_error": "In our tests on 11 semiconductors with no atom heavier than tellurium, r²SCAN's split-off energies were typically 5% under the measured ones (in Carrier and Wei, arXiv:cond-mat/0403409), while its gaps are usually too narrow, and its spin splittings have had only one test against measurement (Sakano et al., arXiv:1205.3005)."}, "notes": ["The bands, and so the gap, were made self-consistent with spin–orbit coupling, with no atom moved.", "The crystal has an inversion, which with time reversal keeps every level twofold, so no band's spins are split.", "Coordinates of k are in the reciprocal axes of the conventional cell.", "The remaining notes are on the crystal's structure and ground state.", "The gap of a halide in r²SCAN+rVV10 is typically 25 to 35% too narrow, by our tests."], "values": {"r²SCAN_gap_without_the_coupling_eV": 3.47, "r²SCAN_gap_with_the_coupling_eV": 3.44, "valence_top_at": "near k = (0, 0.25, 0.5)", "conduction_bottom_at": "near k = (0.33, 0, −0.02)", "valence_spin_splitting_meV": 0, "valence_spin_splitting_coefficient_α_eV_Å": 0, "conduction_spin_splitting_meV": 0, "conduction_spin_splitting_coefficient_α_eV_Å": 0}, "structure": {"cell": {"a": 6.948, "b": 7.258, "c": 8.222, "beta": 107.19}, "sites": [["Na", "2e", 0.2295, 0.25, 0.0639], ["Zn", "2e", 0.7642, 0.25, 0.1901], ["Ga", "2e", 0.231, 0.25, 0.5697], ["Br", "2e", 0.5688, 0.25, 0.3832], ["Br", "2e", 0.5554, 0.25, 0.8993], ["Br", "4f", 0.002, 0.0055, 0.7616]], "relaxed_in": "r²SCAN+rVV10", "starting_structure": "a calculated one from the Alexandria database"}, "ground_state": {"method": "r²SCAN+rVV10", "program": "dft", "energy_above_hull_meV_per_atom": 78, "magnetic_order": "none"}, "notes_on_the_results": {"notes": ["Without the coupling, neither edge is a threefold level that lies clear of the other bands, so no split-off energy is given."]}, "run_times": {"this_property": ["r²SCAN single point, 2 runs (14 atoms): 9 s (24 k-points) and 46 s (96 k-points) on 4 vCPUs (Intel Xeon).", "r²SCAN single point with band energies, 2 runs (14 atoms, 24 k-points): 8 s (bands at 57 k-points) and 16 s (bands at 86 k-points) on 16 vCPUs (Intel Xeon).", "r²SCAN single point with band energies (14 atoms, 24 k-points, bands at 17 k-points): 13 s on 4 vCPUs (Intel Xeon).", "r²SCAN+SOC single point with band energies (14 atoms, 24 k-points, with a search for the band edges over many further k-points): 18 s on 16 vCPUs (Intel Xeon).", "Together these used 16 vCPU-minutes."]}}